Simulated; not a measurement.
{"formula": "MgNbMoO6", "space_group": "P4_2nm", "property": "effective masses", "method": {"name": "r²SCAN+U without spin–orbit coupling or phonons, as the bare bands' conductivity masses, averaged over each edge's carriers at 300 K", "program": "The DFT code and BoltzTraP2 26.3.1"}, "notes": ["A carrier's mass is the harmonic mean over directions.", "The distance to the next band is the least at one k-point, among the states within 0.1 eV of the edge.", "A density-of-states mass is that of one band with both spins which would hold as many carriers.", "The moments are held in their order, which a real crystal may have lost at 300 K. Another order, even of nearly the same energy, can halve or double a heavy mass.", "These masses can depend strongly on the U, and with the same U two codes differed by a quarter in one of our tests. Real carriers in such a crystal may hop as small polarons, which are left out.", "Coordinates of k are in the reciprocal axes of the conventional cell.", "The remaining notes are on the crystal's structure and ground state.", "The gap in r²SCAN+U may be too narrow, but a U on Mo or W can also open a gap in a crystal that is really a metal.", "r²SCAN+U can choose the wrong magnetic order, or give one to a crystal that really has none.", "A U can give moments to a compound with one d electron that really has none, as it does the metal SrVO₃, and VO₂, whose ions really pair."], "caution": "Some of these results are doubtful; see the notes after them.", "structure": {"cell": {"a": 4.653, "c": 9.337}, "sites": [["Mg", "2a", 0, 0, 0], ["Nb", "2a", 0, 0, 0.3415], ["Mo", "2a", 0, 0, 0.6679], ["O", "4c", 0.1928, 0.1928, 0.4974], ["O", "4c", 0.2035, 0.2035, 0.8252], ["O", "4c", 0.2116, 0.2116, 0.1734]], "relaxed_in": "r²SCAN+U (U = 2.7 eV on Mo)", "starting_structure": "a calculated one from the Alexandria database"}, "values": {"electron_mass_mₑ": 2.2, "electron_masses_by_direction_mₑ": {"in the ab plane": 2.7, "along c": 1.6}, "electron_density_of_states_mass_mₑ": 3.1, "effective_density_of_conduction_states_at_300_K_per_cm3": 1.3e+20, "conduction_bottom_at": "near k = (0.29, 0, 0)", "distance_to_the_next_conduction_band_of_its_spin_eV": 0.25, "distance_to_the_conduction_bottom_of_the_other_spin_eV": 0.45, "hole_mass_mₑ": 3.5, "hole_masses_by_direction_mₑ": {"in the ab plane": 8.1, "along c": 1.6}, "hole_density_of_states_mass_mₑ": 3.1, "effective_density_of_valence_states_at_300_K_per_cm3": 1.4e+20, "valence_top_at": "A", "distance_to_the_next_valence_band_of_its_spin_eV": 0.28, "distance_to_the_valence_top_of_the_other_spin_eV": 0.82}, "ground_state": {"method": "r²SCAN+U", "program": "dft", "energy_above_hull_meV_per_atom": 55, "magnetic_order": "ferromagnetic", "kind_of_order_is_decided_in_this_method": false}, "notes_on_the_results": {"notes": ["The remaining notes are on the crystal's structure and ground state.", "The magnetic order is undecided, since the lowest states are too close to rank with confidence.", "The gap depends on the order: in r²SCAN+U and on the same k-points, another state, with opposed spins and no net moment, has a gap that is 0.22 eV wider."], "on_the_method": {"known_error": "We have no test on magnets or on bands as narrow as its holes', whose masses depend strongly on the functional and the U, and whose real carriers often hop as small polarons."}}, "run_times": {"this_property": ["r²SCAN+U single point with band energies, 6 runs (18 atoms, 196 k-points, spin-polarised): from 20 s (bands at 40 k-points) to 81 s (bands at 320 k-points) on 16 vCPUs (AMD EPYC), summing to 4.3 min.", "r²SCAN+U single point with band energies (18 atoms, 196 k-points, bands at 2 k-points, spin-polarised): 31 s on 4 vCPUs (AMD EPYC).", "BoltzTraP2, band interpolation and Boltzmann transport (18 atoms, 6 bands, 516 irreducible k-points): 20 s on 4 vCPUs (AMD EPYC).", "Together these used 72 vCPU-minutes."]}}